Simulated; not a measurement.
{"formula": "Ra2PuTiO6", "space_group": "Fm-3m", "property": "effective masses", "method": {"name": "r²SCAN without spin–orbit coupling or phonons, as the bare bands' conductivity masses, averaged over each edge's carriers at 300 K", "program": "The DFT code and BoltzTraP2 26.3.1"}, "notes": ["The distance to the next band is the least at one k-point, among the states within 0.1 eV of the edge.", "The masses are averaged over magnetic domains.", "The moments are held in their order, which a real crystal may have lost at 300 K. Another order, even of nearly the same energy, can halve or double a heavy mass.", "Values are capped at 50 mₑ. A heavier mass is only rough, and the interpolation's noise can make it far too light.", "In reality an actinide's 5f bands are much changed by spin–orbit coupling and by correlation, which are left out, so the figures for any edge that is made of them are only a rough guide.", "The remaining notes are on the crystal's structure and ground state.", "Nearly all the compounds of Ra from which the hull is built are copies of like elements' compounds, so a missing competing phase is likelier than usual.", "A partly filled 5f shell has several states in r²SCAN, and a calculation can end in one that is up to 0.1 eV per atom above the lowest, with another gap and another ranking of the magnetic orders.", "r²SCAN puts the filled 5f levels of plutonium too high and the empty ones too low, so the real gap may be much wider than r²SCAN's, as it was by 1.5 to 2 eV in our tests of three dioxides.", "With spin–orbit coupling a gap in r²SCAN is usually too narrow, so it needn't be nearer the real one than the gap without.", "r²SCAN can choose the wrong magnetic order, or give one to a crystal that really has none."], "caution": "Some of these results are doubtful; see the notes after them.", "values": {"electron_mass_mₑ": 42, "electron_density_of_states_mass_mₑ": 32, "effective_density_of_conduction_states_at_300_K_per_cm3": 4.5e+21, "distance_to_the_next_conduction_band_of_its_spin_eV": 0.0, "hole_mass_mₑ": "over 50", "hole_density_of_states_mass_mₑ": 33, "effective_density_of_valence_states_at_300_K_per_cm3": 4.7e+21, "distance_to_the_next_valence_band_of_its_spin_eV": 0.05}, "structure": {"cell": {"a": 8.452}, "sites": [["Ra", "8c", 0.25, 0.25, 0.25], ["Pu", "4a", 0, 0, 0], ["Ti", "4b", 0.5, 0.5, 0.5], ["O", "24e", 0.2635, 0, 0]], "relaxed_in": "r²SCAN", "starting_structure": "a guess, made by putting other elements into another crystal's structure, with its cell estimated from like compounds, by learned potentials and a fit to DFT's volumes"}, "ground_state": {"method": "r²SCAN", "program": "dft", "energy_above_hull_meV_per_atom": 30, "magnetic_order": "antiferromagnetic"}, "notes_on_the_results": {"notes": ["Holes: 310 mₑ in all directions. Their density-of-states mass, with all bands and valleys, is 32.8 mₑ. At the edge's own wavevector, the next band of its spin lies 0.28 eV lower. Among the states within 0.1 eV of the edge, that vertical distance falls to about 0.05 eV.", "The gap of these bands, 1.18 eV, is well under HSE06's, 3.43, so their edges may be other states than the real ones, or have other shapes.", "The magnetic cell is twice as large as the crystal's primitive cell. That folds the bands, so the next band can be the same one, brought from another wavevector.", "A check of the slopes at some points suggests that the interpolation makes the electrons about 11% too heavy.", "The remaining notes are on the crystal's structure and ground state.", "The ground state's moments on plutonium are the spins alone, without the orbital moments that spin–orbit coupling brings. The real moments on plutonium, and their order, may be quite different, or they may vanish."], "on_the_method": {"known_error": "We have no test on magnets or on bands as narrow as its electrons' and holes', whose masses depend strongly on the functional, and whose real carriers often hop as small polarons."}}, "run_times": {"this_property": ["r²SCAN single point with band energies, 5 runs (20 atoms, 256 k-points, spin-polarised): from 42 s (bands at 28 k-points) to 2.9 min (bands at 320 k-points) on 16 vCPUs, summing to 6.8 min.", "BoltzTraP2, band interpolation and Boltzmann transport (20 atoms, 16 bands, 78 irreducible k-points): 7 s on 4 vCPUs (Intel Xeon).", "Together these used 1.8 vCPU-hours."]}}